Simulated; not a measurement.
{"formula": "ZnSc2S4", "space_group": "Fd-3m", "property": "relaxed structure and ground state", "method": {"name": "r²SCAN", "program": "VASP 6.6.1", "in_general": "The crystal is relaxed with density functional theory in VASP, a plane-wave PAW code, using r²SCAN, a meta-GGA functional, with spin. DFT starts from a learned potential's guess (PET-MAD or PET-OMat) where that lies near the starting structure, and from the starting structure too where the guess goes far. A few collinear magnetic orders are tried wherever a moment survives, and the relaxation keeps the starting symmetry unless such an order lowers it. All this is at 0 K, for perfectly ordered crystals, without zero-point energy, spin–orbit coupling, a Hubbard U or long-range dispersion forces. VASP gives the energies, forces and stresses, and our own optimiser moves the atoms and the cell, with the stress corrected for the finite cutoff."}, "values": {"volume_Å3_per_atom": 20.61, "density_g_per_cm3": 3.26, "formation_energy_eV_per_atom": -1.85, "cohesive_energy_eV_per_atom": 4.88, "band_gap_eV": 0.94, "least_direct_gap_eV": 0.94, "magnetic_order": "none"}, "structure": {"origin_choice": 2, "cell": {"a": 10.49}, "sites": [["Zn", "8a", 0.125, 0.125, 0.125], ["Sc", "16d", 0.5, 0.5, 0.5], ["S", "32e", 0.2546, 0.2546, 0.2546]], "relaxed_in": "r²SCAN", "starting_structure": "a calculated one from the Materials Project", "before_relaxation": {"space_group": "Fd-3m", "origin_choice": 2, "cell": {"a": 10.5}, "sites": [["Zn", "8a", 0.125, 0.125, 0.125], ["Sc", "16d", 0.5, 0.5, 0.5], ["S", "32e", 0.2544, 0.2544, 0.2544]]}}, "notes_on_the_results": {"notes": ["Relaxed ZnSc₂S₄: space group Fd-3m, 14 atoms in the primitive cell, 20.61 Å³ per atom, 3.26 g/cm³", "Neighbours: Zn has 4 S at 2.35 Å [ZnS₄ tetrahedron]. Sc has 6 S at 2.58 Å [ScS₆ octahedron]. S has 1 Zn at 2.35 Å and 3 Sc at 2.58 Å. The shortest Sc–Sc distance is 3.71 Å.", "Formation energy: −1.850 eV per atom, from hcp Zn (space group P6_3/mmc), hcp Sc (space group P6_3/mmc, ferromagnetic in r²SCAN, unlike the real metal; the moments lower it by about 40 meV per atom) and orthorhombic S₈ (space group Fddd).", "Magnetism: no moments survive from a start with parallel spins.", "Band gap (r²SCAN): 0.94 eV, direct, at Γ."]}, "run_times": {"this_calculation": ["VASP, r²SCAN single point, 2 runs (14 atoms): 1.7 min (16 k-points, spin-polarised, light settings) and 3.4 min (4×4×4 k-mesh) on 4 vCPUs (AMD EPYC).", "The learned potential PET-OMat, finite-difference Hessian to precondition DFT's relaxation (14 atoms): 8 s on 4 vCPUs (Intel Xeon).", "VASP, r²SCAN relaxation (14 atoms, 4×4×4 k-mesh, 3 steps): 3.0 min on 16 vCPUs (Intel Xeon).", "VASP, r²SCAN single point with band energies (14 atoms, 4×4×4 k-mesh, bands at 34 k-points): 11 min on 4 vCPUs (Intel Xeon).", "Together these used 1.9 vCPU-hours."]}}